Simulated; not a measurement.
{"material": "Cmcm CrB(010) on Pm-3m TbZn(110)", "family": "joints between two conductors", "design": {"substrate": "TbZn", "film": "CrB", "fit": 1}, "method": "One abrupt interface between two stoichiometric slabs in vacuum, at 0 K, with the film strained to the substrate. Indices are on the axes of each space group's standard setting. Each crystal was relaxed beforehand in r²SCAN+rVV10 in VASP. The learned potential PET-MAD ranked its faces and endings, and with D3 chose the arrangement, and but for magnetic metals and some other magnets set the film's thinning and inner displacements and each slab's far face, which DFT holds as they are. r²SCAN+rVV10 in our DFT code (PAW, 480 eV, dipole correction) relaxed up to 6 Å on each side of the interface, and the same atoms of each slab alone, for up to three pairs of endings. The values are those of the pair with the highest work of separation less the cost of its two cuts, which is the potential's less what the bare slabs gain in DFT.", "check_against_measurements": {"summary": "The works were compared with published values for 30 pairs. The 6 pairs of solid elements, whose values rest on estimated surface energies, were 0.27 J/m² off (root mean square), but the 24 of a metal on a carbide, nitride or boride, mostly measured as liquid drops and then raised by 28% (the median by which the solid metals' calculated surface energies exceed their liquids' measured surface tensions), were 1.3 J/m² too high on average, and their differences hardly beat predicting none (1.15 against 1.26 J/m²). The work functions of 41 faces, nearly all of elements, were 0.31 eV off, and 0.11 eV too low on average. Works between other compounds, and the distance, are unchecked. About a fifth of the library was added after this comparison: most of its magnets, ordered alloys and semimetals, every crystal of over 24 atoms, and those with Pr, Nd or a noble gas.", "properties": {"work of separation": {"bar": "missed, with an error in a change of 1.18 J/m², against a bar of 0.45 and 1.44 for predicting no change", "least_change_taken_as_resolved": "1.45 J/m²"}, "contact potential": {"bar": "missed, with an error in a change of 0.41 eV, against a bar of 0.30 and 0.82 for predicting no change", "least_change_taken_as_resolved": "0.45 eV"}}}, "known_limit": "Where our DFT code holds a lanthanide's 4f shell in the core, it uses pslibrary's PAW files with an added f projector. That projector was set by agreement with VASP, so a repeat in VASP isn't wholly independent.", "warnings": ["The 4f electrons of Tb are held in the core, as for a trivalent atom, by pslibrary's PAW files with an added f projector that was set by agreement with VASP.", "Nothing tests how far the two crystals would react in time, or whether this interface could be grown. Other faces, endings or oxygen contents can give very different values."], "substrate": {"formula": "TbZn", "space_group": "Pm-3m", "lattice_lengths_A": [3.546, 3.546, 3.546], "face": "(110)", "cells_in_the_ending": 1, "outer_planes_before_relaxing": "TbZn, TbZn at 2.5 Å", "on_the_relaxed_bare_face": "each element's outermost atom lies at a depth of 0.0 Å for Tb and 0.1 Å for Zn", "bare_work_function_eV": 3.66}, "film": {"formula": "CrB", "space_group": "Cmcm", "lattice_lengths_A": [2.905, 7.79, 2.899], "face": "(010)", "cells_in_the_ending": 1, "outer_planes_before_relaxing": "Cr, B at 0.6 Å, B at 1.6 Å, Cr at 2.3 Å", "on_the_relaxed_bare_face": "each element's outermost atom lies at a depth of 0.0 Å for Cr and 0.4 Å for B", "note": "The lattice lengths are the unstrained crystal's, and the bare levels the strained film's.", "bare_work_function_eV": 4.29}, "fit": "15 cells of CrB(010) on 7 of TbZn(110), with [100] along [1-1-2], in 124.5 Å² and 250 atoms; the film is strained by −0.3% and −1.1% in the plane and +0.5% along its normal", "values": {"work_of_separation_J_per_m2": 3.96, "shortest_distance_across_A": 2.29, "contact_potential_eV": 0.63}, "standard_errors": {}, "definitions": {"work_of_separation_J_per_m2": "The energy to part the interface into two relaxed slabs, with the film still strained.", "shortest_distance_across_A": "The shortest distance between an atom of the substrate and one of the film.", "contact_potential_eV": "The film's work function less the substrate's, on the bare faces that join."}, "search": ["the learned potential PET-MAD, with D3's dispersion, relaxed 32 placings of 2 pairs of endings, and has a work of separation of 4.10 J/m² for this one", "TbZn ends, before relaxing and in one cell of its face, in TbZn, TbZn at 2.5 Å", "CrB ends, before relaxing and in one cell of its face, in Cr, B at 0.6 Å, B at 1.6 Å, Cr at 2.3 Å", "the potential has no spin, and was given Y in place of Tb"], "other_endings": ["in the same DFT with CrB ending in B, Cr at 0.6 Å, Cr at 2.3 Å, B at 2.9 Å, which ranks 0.52 J/m² behind: contact potential +1.33 eV and work of separation 3.22 J/m², with a bare work function of 4.99 eV for CrB and B–Zn nearest across (its joined cell's furthest atom, of B, moved 0.38 Å)"], "bonding": "shortest distance across 2.29 Å (B–Zn, the film's atom first); contacts within 1.17 times their covalent radii and 0.7 Å of both atoms' shortest: B–Zn 4.8 per nm² at 2.29–2.40 Å, Cr–Zn 22.5 per nm² at 2.54–2.97 Å, Cr–Tb 20.9 per nm² at 2.69–3.23 Å, B–Tb 5.6 per nm² at 2.74–2.79 Å", "structure": {"cell_A": [[-7.092, 5.015, 0.0], [-10.639, -10.03, 0.0], [0.0, 0.0, 35.84]], "symbols": "Tb Zn Tb Zn Tb Zn Tb Zn Tb Zn Tb Zn Tb Zn Tb Zn Tb Zn Tb Zn Tb Zn Tb Zn Tb Zn Tb Zn Tb Zn Tb Zn Tb Zn Tb Zn Tb Zn Tb Zn Tb Zn Tb Zn Tb Zn Tb Zn Tb Zn Tb Zn Tb Zn Tb Zn Tb Zn Tb Zn Tb Zn Tb Zn Tb Zn Tb Zn Tb Zn Cr B B Cr Cr B B Cr Cr B B Cr Cr B B Cr Cr B B Cr Cr B B Cr Cr B B Cr Cr B B Cr Cr B B Cr Cr B B Cr Cr B B Cr Cr B B Cr Cr B B Cr Cr B B Cr Cr B B Cr Cr B B Cr Cr B B Cr Cr B B Cr Cr B B Cr Cr B B Cr Cr B B Cr Cr B B Cr Cr B B Cr Cr B B Cr Cr B B Cr Cr B B Cr Cr B B Cr Cr B B Cr Cr B B Cr Cr B B Cr Cr B B Cr Cr B B Cr Cr B B Cr Cr B B Cr Cr B B Cr Cr B B Cr Cr B B Cr Cr B B Cr Cr B B Cr Cr B B Cr Cr B B Cr Cr B B Cr Cr B B Cr Cr B B Cr Cr B B Cr", "substrate_atoms": 70, "positions_from_the_learned_potential_A": [[-14.19, -5.02, 6.89], [-12.41, -2.51, 6.95], [-14.18, -2.51, 9.4], [-12.41, -5.02, 9.34], [-14.18, -5.02, 11.89], [-12.41, -2.51, 11.89], [-14.1, -2.49, 14.5], [-12.39, -5.05, 14.37], [-14.51, -5.24, 16.88], [-12.84, -2.82, 17.28], [-10.64, -5.02, 6.89], [-8.87, -2.51, 6.95], [-10.64, -2.51, 9.4], [-8.86, -5.02, 9.34], [-10.64, -5.02, 11.89], [-8.87, -2.51, 11.89], [-10.6, -2.55, 14.3], [-8.77, -5.08, 14.4], [-10.58, -4.77, 16.87], [-8.86, -2.4, 17.31], [-10.64, -0.01, 6.89], [-8.87, 2.5, 6.95], [-3.54, -2.51, 9.4], [-8.86, -0.0, 9.34], [-10.64, -0.0, 11.89], [-8.87, 2.51, 11.89], [-3.55, -2.49, 14.52], [-8.97, 0.05, 14.36], [-10.96, -0.51, 16.86], [-9.41, 1.97, 17.24], [-7.1, -5.02, 6.89], [-5.32, -2.51, 6.95], [-7.09, -2.51, 9.4], [-12.41, -0.0, 9.34], [-7.09, -5.02, 11.89], [-5.32, -2.51, 11.89], [-7.12, -2.41, 14.31], [-5.32, -4.97, 14.23], [-6.78, -4.35, 16.87], [-4.93, -2.01, 17.24], [-7.1, -0.01, 6.89], [-5.32, 2.5, 6.95], [-7.09, 2.5, 9.4], [-5.32, -0.0, 9.34], [-7.09, 0.0, 11.89], [-5.32, 2.51, 11.89], [-7.06, 2.44, 14.36], [-5.26, -0.0, 14.35], [-7.18, -0.03, 16.85], [-5.52, 2.37, 17.32], [-3.55, -0.01, 6.89], [-12.41, -7.53, 6.95], [-3.54, 2.5, 9.4], [-1.77, -0.0, 9.34], [-3.55, 0.0, 11.89], [-12.41, -7.52, 11.89], [-14.15, -7.48, 14.34], [-1.76, 0.0, 14.25], [-3.4, 0.47, 16.87], [-12.21, -7.24, 17.29], [-7.1, 5.01, 6.89], [-8.87, -7.53, 6.95], [-10.64, -7.53, 9.4], [-15.95, -5.02, 9.34], [0.0, 0.0, 11.89], [-8.87, -7.52, 11.89], [-10.57, -7.57, 14.7], [-16.02, -5.0, 14.29], [-7.53, 4.4, 16.92], [-8.36, -6.82, 17.19], [-6.73, 3.13, 28.95], [-15.36, -6.56, 28.52], [-5.55, 2.3, 27.43], [-14.18, -7.4, 26.78], [-5.55, 2.3, 25.17], [-14.18, -7.4, 24.54], [-4.37, 1.46, 23.52], [-15.36, -6.56, 22.9], [-6.73, 3.14, 21.3], [-15.35, -6.56, 20.65], [-5.54, 2.29, 19.63], [-14.18, -7.39, 19.05], [-2.0, -0.21, 28.95], [-10.63, -9.91, 28.52], [-7.91, 3.97, 27.43], [-16.54, -5.72, 26.78], [-7.91, 3.97, 25.17], [-16.54, -5.73, 24.54], [-6.73, 3.13, 23.52], [-10.63, -9.9, 22.9], [-2.0, -0.2, 21.29], [-10.63, -9.9, 20.65], [-7.91, 3.99, 19.58], [-16.52, -5.73, 19.1], [-4.36, 1.46, 28.95], [-12.99, -8.23, 28.52], [-3.18, 0.63, 27.43], [-11.81, -9.07, 26.78], [-3.18, 0.63, 25.17], [-11.81, -9.07, 24.54], [-2.0, -0.21, 23.52], [-13.0, -8.23, 22.9], [-4.36, 1.46, 21.3], [-13.0, -8.23, 20.64], [-3.18, 0.63, 19.58], [-11.82, -9.05, 19.1], [-3.66, -2.55, 28.95], [-8.74, 2.8, 28.52], [-9.57, 1.63, 27.43], [-7.56, 1.97, 26.78], [-9.57, 1.63, 25.17], [-7.56, 1.96, 24.54], [-8.39, 0.79, 23.52], [-8.74, 2.8, 22.9], [-3.65, -2.55, 21.3], [-8.73, 2.81, 20.63], [-9.55, 1.63, 19.62], [-7.54, 1.99, 19.05], [-6.02, -0.88, 28.95], [-4.01, -0.54, 28.52], [-4.84, -1.71, 27.43], [-2.83, -1.38, 26.78], [-4.84, -1.71, 25.17], [-2.83, -1.38, 24.54], [-3.66, -2.55, 23.52], [-4.01, -0.54, 22.9], [-6.03, -0.88, 21.29], [-4.01, -0.54, 20.64], [-4.84, -1.71, 19.62], [-2.83, -1.37, 19.06], [-8.38, 0.79, 28.95], [-6.37, 1.13, 28.52], [-7.2, -0.04, 27.43], [-5.19, 0.29, 26.78], [-7.2, -0.04, 25.17], [-5.19, 0.29, 24.54], [-6.02, -0.88, 23.52], [-6.37, 1.13, 22.9], [-8.38, 0.8, 21.29], [-6.38, 1.12, 20.63], [-7.2, -0.04, 19.56], [-5.2, 0.28, 19.05], [-5.31, -4.89, 28.95], [-10.39, 0.46, 28.52], [-11.22, -0.71, 27.43], [-9.21, -0.38, 26.78], [-11.22, -0.71, 25.17], [-9.21, -0.38, 24.54], [-10.04, -1.55, 23.52], [-10.39, 0.46, 22.9], [-5.31, -4.89, 21.28], [-10.39, 0.46, 20.63], [-11.23, -0.7, 19.57], [-9.2, -0.36, 19.05], [-7.67, -3.22, 28.95], [-5.66, -2.88, 28.52], [-6.49, -4.05, 27.43], [-4.48, -3.72, 26.78], [-6.49, -4.05, 25.17], [-4.48, -3.72, 24.54], [-5.31, -4.89, 23.52], [-5.67, -2.88, 22.9], [-7.67, -3.22, 21.29], [-5.67, -2.89, 20.63], [-6.49, -4.06, 19.57], [-4.47, -3.72, 19.06], [-10.04, -1.55, 28.95], [-8.03, -1.21, 28.52], [-8.86, -2.38, 27.43], [-6.85, -2.05, 26.78], [-8.86, -2.38, 25.17], [-6.85, -2.05, 24.54], [-7.68, -3.22, 23.52], [-8.03, -1.21, 22.89], [-10.04, -1.54, 21.29], [-8.03, -1.21, 20.62], [-8.86, -2.38, 19.61], [-6.85, -2.06, 19.04], [-14.06, -2.22, 28.95], [-12.05, -1.88, 28.52], [-12.88, -3.05, 27.43], [-10.87, -2.72, 26.78], [-12.88, -3.05, 25.17], [-10.87, -2.72, 24.54], [-11.7, -3.89, 23.52], [-12.05, -1.88, 22.9], [-14.06, -2.22, 21.3], [-12.04, -1.87, 20.63], [-12.87, -3.06, 19.63], [-10.87, -2.71, 19.04], [-9.33, -5.56, 28.95], [-7.32, -5.22, 28.52], [-8.15, -6.39, 27.43], [-13.23, -1.04, 26.78], [-8.15, -6.39, 25.17], [-13.23, -1.04, 24.54], [-14.06, -2.21, 23.52], [-7.32, -5.22, 22.9], [-9.34, -5.56, 21.29], [-7.32, -5.22, 20.63], [-8.17, -6.39, 19.61], [-13.24, -1.05, 19.07], [-11.69, -3.89, 28.95], [-9.68, -3.55, 28.52], [-10.51, -4.72, 27.43], [-8.5, -4.39, 26.78], [-10.51, -4.72, 25.17], [-8.5, -4.39, 24.54], [-9.33, -5.56, 23.52], [-9.68, -3.55, 22.9], [-11.69, -3.89, 21.29], [-9.69, -3.56, 20.62], [-10.51, -4.73, 19.56], [-8.51, -4.41, 19.06], [-15.71, -4.56, 28.95], [-13.7, -4.22, 28.52], [-14.53, -5.39, 27.43], [-12.52, -5.06, 26.78], [-14.53, -5.39, 25.17], [-12.52, -5.06, 24.54], [-13.35, -6.23, 23.52], [-13.7, -4.22, 22.9], [-15.7, -4.55, 21.3], [-13.7, -4.23, 20.64], [-14.52, -5.39, 19.58], [-12.52, -5.05, 19.04], [-10.98, -7.9, 28.95], [-8.97, -7.57, 28.52], [-9.8, -8.73, 27.43], [-14.89, -3.38, 26.78], [-9.8, -8.73, 25.17], [-14.89, -3.38, 24.54], [-15.71, -4.56, 23.52], [-8.98, -7.56, 22.9], [-10.99, -7.89, 21.3], [-8.99, -7.57, 20.64], [-9.8, -8.75, 19.59], [-14.87, -3.38, 19.09], [-13.35, -6.23, 28.95], [-11.34, -5.89, 28.52], [-12.17, -7.06, 27.43], [-10.16, -6.73, 26.78], [-12.17, -7.06, 25.17], [-10.16, -6.73, 24.54], [-10.99, -7.9, 23.52], [-11.34, -5.89, 22.9], [-13.35, -6.22, 21.3], [-11.34, -5.89, 20.62], [-12.18, -7.05, 19.62], [-10.18, -6.76, 19.04]], "relaxed_positions_A": [[-14.19, -5.02, 6.89], [-12.41, -2.51, 6.95], [-14.18, -2.51, 9.4], [-12.41, -5.02, 9.34], [-14.18, -5.02, 11.89], [-12.41, -2.51, 11.89], [-14.14, -2.52, 14.51], [-12.42, -5.06, 14.35], [-14.47, -5.3, 16.78], [-12.84, -2.88, 17.23], [-10.64, -5.02, 6.89], [-8.87, -2.51, 6.95], [-10.64, -2.51, 9.4], [-8.86, -5.02, 9.34], [-10.64, -5.02, 11.89], [-8.87, -2.51, 11.89], [-10.61, -2.55, 14.29], [-8.75, -5.1, 14.38], [-10.55, -4.76, 16.76], [-8.85, -2.42, 17.27], [-10.64, -0.01, 6.89], [-8.87, 2.5, 6.95], [-3.54, -2.51, 9.4], [-8.86, -0.0, 9.34], [-10.64, 0.0, 11.89], [-8.87, 2.51, 11.89], [-3.59, -2.5, 14.52], [-8.97, 0.08, 14.34], [-10.97, -0.55, 16.76], [-9.38, 1.94, 17.17], [-7.1, -5.02, 6.89], [-5.32, -2.51, 6.95], [-7.09, -2.51, 9.4], [-12.41, -0.0, 9.34], [-7.09, -5.02, 11.89], [-5.32, -2.51, 11.89], [-7.13, -2.42, 14.31], [-5.33, -5.0, 14.17], [-6.73, -4.31, 16.77], [-4.88, -1.96, 17.22], [-7.1, -0.01, 6.89], [-5.32, 2.5, 6.95], [-7.09, 2.5, 9.4], [-5.32, -0.0, 9.34], [-7.09, 0.0, 11.89], [-5.32, 2.51, 11.89], [-7.1, 2.46, 14.43], [-5.28, -0.0, 14.33], [-7.16, -0.07, 16.75], [-5.53, 2.33, 17.27], [-3.55, -0.01, 6.89], [-12.41, -7.53, 6.95], [-3.54, 2.5, 9.4], [-1.77, -0.0, 9.34], [-3.55, 0.0, 11.89], [-12.41, -7.52, 11.89], [-14.17, -7.5, 14.31], [-1.77, -0.02, 14.23], [-3.34, 0.48, 16.77], [-12.19, -7.22, 17.25], [-7.1, 5.01, 6.89], [-8.87, -7.53, 6.95], [-10.64, -7.53, 9.4], [-15.95, -5.02, 9.34], [0.0, 0.0, 11.89], [-8.87, -7.52, 11.89], [-10.57, -7.54, 14.66], [-16.02, -5.0, 14.24], [-7.4, 4.57, 16.85], [-8.32, -6.77, 17.15], [-6.72, 3.11, 28.91], [-15.35, -6.59, 28.47], [-5.54, 2.27, 27.38], [-14.17, -7.42, 26.73], [-5.54, 2.27, 25.12], [-14.17, -7.42, 24.5], [-4.36, 1.44, 23.48], [-15.35, -6.59, 22.85], [-6.73, 3.11, 21.24], [-15.34, -6.59, 20.59], [-5.52, 2.26, 19.58], [-14.17, -7.42, 18.99], [-1.99, -0.23, 28.91], [-10.62, -9.93, 28.47], [-7.9, 3.95, 27.38], [-16.53, -5.75, 26.73], [-7.9, 3.95, 25.12], [-16.53, -5.75, 24.5], [-6.72, 3.11, 23.48], [-10.62, -9.93, 22.85], [-2.0, -0.24, 21.24], [-10.62, -9.93, 20.59], [-7.91, 3.97, 19.53], [-16.52, -5.77, 19.05], [-4.36, 1.44, 28.91], [-12.98, -8.26, 28.47], [-3.17, 0.6, 27.38], [-11.8, -9.09, 26.73], [-3.17, 0.6, 25.12], [-11.8, -9.09, 24.5], [-1.99, -0.23, 23.48], [-12.98, -8.25, 22.85], [-4.36, 1.43, 21.24], [-13.0, -8.26, 20.59], [-3.18, 0.6, 19.52], [-11.82, -9.06, 19.05], [-3.65, -2.58, 28.91], [-8.73, 2.77, 28.47], [-9.56, 1.61, 27.38], [-7.55, 1.94, 26.73], [-9.56, 1.61, 25.12], [-7.55, 1.94, 24.5], [-8.38, 0.77, 23.48], [-8.73, 2.77, 22.84], [-3.64, -2.57, 21.23], [-8.73, 2.78, 20.57], [-9.54, 1.61, 19.54], [-7.52, 1.97, 18.98], [-6.01, -0.9, 28.91], [-4.0, -0.57, 28.47], [-4.83, -1.74, 27.38], [-2.82, -1.4, 26.73], [-4.83, -1.74, 25.12], [-2.82, -1.4, 24.5], [-3.65, -2.57, 23.48], [-4.0, -0.57, 22.84], [-6.02, -0.9, 21.23], [-4.0, -0.56, 20.57], [-4.84, -1.73, 19.55], [-2.82, -1.4, 19.0], [-8.37, 0.77, 28.91], [-6.36, 1.1, 28.47], [-7.19, -0.07, 27.38], [-5.18, 0.27, 26.73], [-7.19, -0.07, 25.12], [-5.19, 0.27, 24.5], [-6.01, -0.9, 23.48], [-6.37, 1.11, 22.84], [-8.37, 0.77, 21.22], [-6.37, 1.1, 20.56], [-7.19, -0.06, 19.5], [-5.18, 0.26, 18.99], [-5.3, -4.92, 28.91], [-10.38, 0.43, 28.47], [-11.21, -0.74, 27.38], [-9.2, -0.4, 26.73], [-11.21, -0.73, 25.12], [-9.2, -0.4, 24.5], [-10.03, -1.57, 23.48], [-10.39, 0.44, 22.84], [-5.3, -4.91, 21.22], [-10.38, 0.43, 20.57], [-11.22, -0.73, 19.51], [-9.2, -0.38, 18.98], [-7.67, -3.24, 28.91], [-5.66, -2.91, 28.47], [-6.48, -4.08, 27.38], [-4.48, -3.74, 26.73], [-6.48, -4.08, 25.12], [-4.48, -3.74, 24.5], [-5.3, -4.91, 23.48], [-5.66, -2.91, 22.84], [-7.66, -3.24, 21.22], [-5.66, -2.92, 20.56], [-6.47, -4.09, 19.51], [-4.45, -3.73, 18.99], [-10.03, -1.57, 28.91], [-8.02, -1.24, 28.47], [-8.85, -2.41, 27.38], [-6.84, -2.07, 26.73], [-8.85, -2.41, 25.12], [-6.84, -2.07, 24.5], [-7.67, -3.24, 23.48], [-8.02, -1.24, 22.84], [-10.04, -1.57, 21.22], [-8.02, -1.23, 20.56], [-8.85, -2.41, 19.56], [-6.84, -2.08, 18.98], [-14.05, -2.24, 28.91], [-12.04, -1.91, 28.47], [-12.87, -3.08, 27.38], [-10.86, -2.74, 26.73], [-12.87, -3.07, 25.12], [-10.86, -2.74, 24.5], [-11.69, -3.91, 23.48], [-12.04, -1.91, 22.84], [-14.05, -2.24, 21.23], [-12.04, -1.9, 20.56], [-12.86, -3.08, 19.55], [-10.86, -2.74, 18.97], [-9.32, -5.58, 28.91], [-7.31, -5.25, 28.47], [-8.14, -6.42, 27.38], [-13.22, -1.07, 26.73], [-8.14, -6.42, 25.12], [-13.22, -1.07, 24.5], [-14.05, -2.24, 23.48], [-7.31, -5.25, 22.84], [-9.33, -5.59, 21.22], [-7.32, -5.25, 20.57], [-8.16, -6.42, 19.54], [-13.24, -1.08, 19.0], [-11.68, -3.91, 28.91], [-9.67, -3.58, 28.47], [-10.5, -4.75, 27.38], [-8.49, -4.41, 26.73], [-10.5, -4.75, 25.12], [-8.49, -4.41, 24.5], [-9.32, -5.58, 23.48], [-9.68, -3.57, 22.84], [-11.68, -3.91, 21.22], [-9.68, -3.59, 20.55], [-10.5, -4.76, 19.5], [-8.49, -4.43, 18.98], [-15.7, -4.58, 28.91], [-13.69, -4.25, 28.47], [-14.52, -5.42, 27.38], [-12.51, -5.08, 26.73], [-14.52, -5.42, 25.12], [-12.51, -5.08, 24.5], [-13.34, -6.25, 23.48], [-13.69, -4.24, 22.84], [-15.7, -4.57, 21.24], [-13.7, -4.25, 20.57], [-14.52, -5.42, 19.52], [-12.52, -5.08, 18.99], [-10.98, -7.92, 28.91], [-8.97, -7.59, 28.47], [-9.79, -8.76, 27.38], [-14.88, -3.41, 26.73], [-9.79, -8.76, 25.12], [-14.88, -3.41, 24.5], [-15.71, -4.58, 23.48], [-8.97, -7.59, 22.84], [-10.97, -7.92, 21.24], [-8.97, -7.6, 20.56], [-9.79, -8.78, 19.53], [-14.88, -3.42, 19.0], [-13.34, -6.25, 28.91], [-11.33, -5.92, 28.47], [-12.16, -7.09, 27.38], [-10.15, -6.75, 26.73], [-12.16, -7.09, 25.12], [-10.15, -6.75, 24.5], [-10.98, -7.92, 23.48], [-11.33, -5.92, 22.84], [-13.34, -6.25, 21.24], [-11.33, -5.91, 20.56], [-12.18, -7.07, 19.57], [-10.18, -6.8, 18.98]], "largest_force_eV_per_A": 0.233}, "run_times": ["structure search with the learned potential PET-MAD and D3 (250 atoms): 319 s on 16 vCPUs (AMD EPYC).", "r²SCAN+rVV10 relaxation of a slab in our DFT code, 5 runs (70 to 250 atoms): 74 to 1,113 s each on 16 vCPUs (AMD EPYC, Intel Xeon).", "r²SCAN+rVV10 single point of a slab in our DFT code, 5 runs (70 to 250 atoms): 32 to 1,127 s each on 16 vCPUs (AMD EPYC, Intel Xeon)."]}